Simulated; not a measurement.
{"formula": "BaGe4O9", "space_group": "P321", "property": "point defect", "of": {"defect": "Al on Ge's site", "site": ["Ge", "1a", 0, 0, 0]}, "method": {"name": "HSE06 supercell at one k-point, with the atoms held where r²SCAN left them after a search in PBEsol, and corrected for its size", "program": "VASP 6.6.1, with our DFT code for the band gap and the permittivities, and pydefect 0.10.1 for the correction", "known_error": "Only two deep acceptors' levels were checked, which were 0.06 and 0.13 eV deeper than measured; it binds localised holes less deeply than our study in r²SCAN, by up to 2 eV in the widest gaps."}, "notes": ["Each charge's spin was chosen at a k-point that splits degenerate levels, and in PBEsol unless another came close there, so a higher one may be the true one. Only the nearest neighbours are listed, so longer bonds may be left out.", "The remaining notes are on the crystal's structure and ground state.", "The gap in r²SCAN is typically 20 to 30% too narrow, by our tests."], "caution": "Some of these results are doubtful; see the notes after them.", "values": {"host_band_gap_eV": 5.2, "stable_charges": null, "transition_levels": [{"charges": "+1/0", "above_valence_band_eV": null, "below_conduction_band_eV": null}, {"charges": "0/-1", "above_valence_band_eV": 1.1, "below_conduction_band_eV": 4.1}]}, "structure": {"cell": {"a": 11.649, "c": 4.755}, "sites": [["Ba", "3e", 0.332, 0, 0], ["Ge", "1a", 0, 0, 0], ["Ge", "2d", "1/3", "2/3", 0.1011], ["Ge", "3f", 0.821, 0, 0.5], ["Ge", "6g", 0.1498, 0.6625, 0.5916], ["O", "3f", 0.5179, 0, 0.5], ["O", "6g", 0.0636, 0.1519, 0.2352], ["O", "6g", 0.1115, 0.7868, 0.6916], ["O", "6g", 0.182, 0.5885, 0.8753], ["O", "6g", 0.2501, 0.5137, 0.3256]], "relaxed_in": "r²SCAN", "starting_structure": "a calculated one from the Materials Project"}, "ground_state": {"method": "r²SCAN", "program": "our DFT code", "energy_above_hull_meV_per_atom": 0, "magnetic_order": "none"}, "notes_on_the_results": {"notes": ["Charges from +1 to −1 were calculated, in a supercell of 84 atoms whose images lie 9.5 Å apart. There, at one mean-value k-point, away from Γ, VASP relaxed twelve defect structures with PBEsol, and then, with r²SCAN, the best at each charge that the defect held. A relaxation stops, often at its first step in the second functional, once it is predicted to gain under 4 meV more in the first or 8 meV in the second, and that gain is counted. One that runs out of steps may have up to 50 meV left. The size correction (after Kumagai and Oba) uses a static permittivity of 9.8 to 12.0 by axis. Of three sites it is on the one that is lowest at a charge of −1, by 0.07 and 0.12 eV in PBEsol. Its other charges were started only there, and on another site its levels may differ. Of the six sites that Ge has, only three were calculated.", "VASP then ran HSE06 on four of the defect's structures and on the perfect cell, with the atoms held. Those are the states that were stable in r²SCAN or might become so, and the hybrid hasn't tested any other charge. The valence-band top is the perfect cell's highest level, moved by r²SCAN's step from its k-point to the true top, and the gap of 5.2 eV is HSE06's by our DFT code.", "The study in r²SCAN has these doubts. At a charge of +1 the second hole comes out 1.41 eV less deep than the first, but from plain r²SCAN, which tends to spread such carriers. So that charge may well lie lower, and its energy and levels aren't settled. By this method a hole also traps itself in the perfect crystal, by 0.97 eV, so no more than the rest of its depth binds it to the defect. The hybrid ran only on its structures, so a level beside a charge of +1 isn't settled here either.", "As the Fermi level rises through the gap, the defect's charge seems to go from +1 to 0, then −1. (+1/0) isn't settled, and came out 0.02 eV above the valence-band top and 5.18 eV below the conduction-band bottom. (0/−1) lies 1.10 eV above the valence-band top and 4.10 eV below the conduction-band bottom.", "Counting from the valence-band top, the study from r²SCAN's energies, in the same gap, has (+1/0) unsettled at 0.30 eV; (0/−1) at 1.71 eV. That study's energy at a charge of 0 isn't plain r²SCAN's, whose self-interaction tends to spread a carrier. The trapped hole's energy is taken from its orbital, as calculated in the same structure without that carrier. Not all of that study's levels are settled.", "At a charge of −1, it has 6 O at 1.90 Å, where Ge had 6 O at 1.90 Å. At a charge of 0, with one unpaired electron and 72% of the atoms' spin on one O, it has 6 O at 1.87 to 2.06 Å, where Ge had 6 O at 1.90 Å. At a charge of +1, with two unpaired electrons and 72% of the atoms' spin on six O, it has 6 O at 1.90 Å, where Ge had 6 O at 1.90 Å.", "With self-interaction taken out, the study in r²SCAN traps a hole 1.71 eV from the valence-band top, at a charge of 0. Methods can differ by half an eV or more on such a carrier, even on one structure.", "HSE06 often makes so wide a gap too narrow, by a few tenths of an eV or, in the widest, by over 2 eV, so levels may lie further from one edge or both than is given, and one just inside the true gap may be missed.", "The remaining notes are on the crystal's structure and ground state.", "The crystal's relaxation began in space group P3 with 42 atoms in the primitive cell, and ended within 0.03 Å of the higher symmetry of space group P321."]}, "run_times": {"this_property": ["Our DFT code, r²SCAN single point (42 atoms, 20 k-points): 30 s on 4 vCPUs (AMD EPYC).", "Our DFT code, r²SCAN single point (42 atoms, 81 k-points): 27 s on 16 vCPUs (AMD EPYC).", "Our DFT code, HSE06 single point with band energies (42 atoms, 16 k-points, bands at 2 k-points): 5.9 min on 16 vCPUs (AMD EPYC).", "Our DFT code, r²SCAN single point with band energies (42 atoms, 45 k-points, bands at 4 k-points): 21 s on 16 vCPUs (AMD EPYC).", "Our DFT code, r²SCAN DFPT Γ-point phonons, permittivity and Born charges with their ground state (42 atoms, 20 k-points, further k-points of its own for the field's response): 5.1 min on 16 vCPUs (AMD EPYC).", "pydefect, finite-size charge corrections, 19 runs: 2 to 3 s each on 4 vCPUs (AMD EPYC), summing to 41 s.", "Its runs, timed or not, include those on the perfect crystal, and the semilocal search for the defect's structures."]}}